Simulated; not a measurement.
{"material": "amorphous Bi₆₃W₃₇ oxide", "family": "optical oxide films and glasses", "design": {"base": "Bi", "second": "W", "second_percent": 37, "third": null, "third_percent": 0, "fourth": null, "fourth_percent": 0}, "nominal_atomic_percent": {"Bi": 20.62, "O": 67.27, "W": 12.11}, "method": "One cell of this glass, which learned potentials quenched from the melt and DFT then relaxed. One cell's values scatter about the glass's. Springs kept the hot anions from pairing. So fast a quench leaves more disorder than a real glass has, and the composition may really crystallise or unmix. VASP then calculated the cells in r²SCAN+rVV10 at one k-point, without spin. A cell counts as relaxed if no force is over 0.15 eV/Å. A learned potential proposes how the ions follow a strain or a field, and directions in which it slides are pinned. That can leave one cell's modulus a fifth too high. The moduli are Voigt's averages, an upper bound. Neighbours are counted within 1.32 times the cation's usual distance to its three nearest anions, and their means are over the cations. The mean bond length averages each kind of bond's median. The formation energy is from the elements' crystals and molecules, whose runs had their own cutoff and k-meshes, with no correction. The electrons' responses are plain r²SCAN's. ε∞ and the Born charges are from our DFT code, by perturbation theory on a 3×3×3 mesh, and the ions' part of κ from its r²SCAN+rVV10 forces at one k-point. For the charges and the ions' part, our DFT code first relaxed each cell's atoms and volume again, in r²SCAN+rVV10. ε∞, the other values and any relaxed structure shown are of the cells as VASP had relaxed them. The spectrum is VASP's, of independent electrons on a 2×2×2 mesh, with the empty bands raised by HSE06's shift. Tauc's line is fitted where α is 30,000 to 200,000 per cm, and no gap is given where it ends well below the cells' lowest transitions. The index is at 633 nm, from our DFT code's ε∞, with that spectrum's dispersion.", "check_against_measurements": {"summary": "Against measurements on dense films and bulk glasses of oxides and oxynitrides, this method's mean error, and its root-mean-square error in a change, were: density 1% low and 5% (45 cases); Young's modulus 18% low and 21% (29 cases); index 1% high and 3% (34 cases); dielectric constant κ 3% low and 37% (76 cases); Tauc gap 13% low and 23% (31 cases, and 1 with no value). Over amorphous materials of all sorts, they were 1% high and 2% for 50 bond lengths, and 1% high and 13% for 53 coordination numbers. No formation energy or thermal conductivity was compared. Those cases had ε∞, the Born charges and the forces from VASP, so the index and κ with our DFT code's haven't been compared with measurements.", "properties": {"density": {"bar": "met", "least_change_taken_as_resolved": "12%"}, "Young's modulus": {"bar": "missed, with an error in a change of 21% (23% among films), against a bar of 11% and 64% for predicting no change", "least_change_taken_as_resolved": "26%"}, "refractive index": {"bar": "missed, with an error in a change of 4.1% among films, against a bar of 3.5% and 19% for predicting no change", "least_change_taken_as_resolved": "7%"}, "dielectric constant κ": {"bar": "missed, with an error in a change of 37% (45% among films), against a bar of 15% and 90% for predicting no change", "least_change_taken_as_resolved": "57%"}, "Tauc gap": {"bar": "missed, with an error in a change of 23%, against a bar of 9% and 39% for predicting no change", "least_change_taken_as_resolved": "26%"}, "mean bond length": {"bar": "missed, with an error in a change of 2.7% among films, against a bar of 2% and 22% for predicting no change", "least_change_taken_as_resolved": "4%"}, "mean coordination number": {"bar": "missed, with an error in a change of 13% (15% among films), against a bar of 10% and 69% for predicting no change", "least_change_taken_as_resolved": "17%"}}}, "atoms_in_the_cell": {"Bi": 20, "O": 66, "W": 12}, "density_g_per_cm3": 7.573, "youngs_modulus_gpa": null, "mean_coordination": 5.312, "mean_bond_length_angstrom": 2.152, "formation_energy_ev_per_atom": -1.816, "static_dielectric_constant": 22.896, "refractive_index": 2.172, "tauc_gap_ev": 3.645, "bulk_modulus_gpa": null, "shear_modulus_gpa": null, "electronic_dielectric_constant": 4.444, "hse06_gap_between_levels_at_gamma_ev": 3.589, "failures": [], "structure_from_the_learned_potential": {"cubic_cell_side_angstrom": 12.07, "positions_angstrom": {"Bi": [[5.973, 9.656, 10.115], [11.082, 5.461, 0.562], [6.209, 1.019, 11.673], [8.428, 3.322, 1.916], [4.103, 7.254, 0.057], [2.129, 1.908, 11.193], [4.33, 3.302, 1.662], [7.52, 6.223, 10.577], [1.826, 6.727, 6.468], [3.042, 0.116, 1.897], [5.888, 0.107, 4.036], [9.503, 12.029, 4.138], [6.374, 6.104, 6.976], [0.578, 10.209, 3.962], [4.424, 0.856, 8.29], [10.581, 4.149, 7.976], [10.807, 8.046, 6.888], [6.933, 10.032, 1.438], [9.358, 9.999, 10.737], [0.16, 2.042, 2.541]], "O": [[4.782, 5.197, 8.101], [6.387, 2.832, 1.378], [7.328, 10.803, 11.328], [0.832, 5.801, 4.616], [1.913, 6.889, 8.754], [10.651, 10.602, 3.027], [1.332, 9.792, 9.816], [2.561, 9.599, 3.17], [9.124, 8.326, 2.942], [0.802, 7.191, 11.312], [0.191, 2.926, 7.69], [9.883, 2.985, 9.857], [7.672, 5.359, 3.105], [1.792, 11.889, 11.801], [10.759, 4.046, 5.47], [12.012, 8.556, 2.731], [10.042, 1.491, 2.851], [2.015, 2.01, 1.318], [5.226, 10.008, 3.427], [7.789, 10.613, 8.505], [10.377, 7.439, 0.727], [4.144, 1.632, 0.059], [6.205, 11.214, 6.102], [8.822, 1.954, 0.137], [6.428, 8.513, 7.248], [3.57, 8.121, 5.282], [2.058, 1.395, 6.628], [5.134, 11.962, 10.01], [5.389, 6.429, 10.372], [7.221, 4.153, 6.254], [6.263, 3.921, 10.487], [10.209, 6.812, 5.049], [7.513, 1.499, 5.03], [2.304, 0.713, 9.078], [9.937, 0.086, 10.654], [7.736, 11.451, 3.174], [11.714, 9.845, 0.109], [5.927, 6.311, 1.097], [11.815, 6.172, 7.306], [3.471, 4.661, 11.054], [8.742, 9.754, 5.922], [11.173, 8.076, 9.193], [10.859, 4.976, 2.744], [9.18, 4.707, 0.425], [4.136, 1.71, 3.034], [4.538, 2.209, 5.675], [0.656, 8.452, 6.125], [0.947, 0.034, 2.783], [3.155, 12.001, 4.523], [9.229, 9.992, 0.821], [2.541, 9.183, 0.256], [11.608, 5.239, 9.897], [5.952, 7.523, 3.987], [9.219, 2.34, 7.149], [7.735, 8.354, 10.441], [11.891, 12.015, 7.443], [3.938, 7.356, 2.408], [4.973, 4.813, 3.443], [12.026, 1.396, 9.832], [11.562, 2.27, 0.228], [7.793, 5.978, 8.468], [6.546, 1.794, 7.876], [4.126, 2.756, 9.265], [5.314, 8.976, 12.06], [5.793, 11.826, 1.304], [1.867, 2.715, 4.168]], "W": [[0.356, 6.851, 9.661], [0.718, 1.21, 8.188], [7.306, 10.022, 6.897], [2.974, 1.636, 5.076], [11.173, 5.429, 4.474], [6.083, 6.085, 2.906], [4.015, 8.659, 3.66], [7.561, 2.436, 6.578], [1.289, 10.122, 11.509], [10.243, 1.784, 11.119], [4.728, 4.436, 9.804], [10.362, 8.887, 1.905]]}}, "structure_relaxed_by_dft": {"cubic_cell_side_angstrom": 11.773, "positions_angstrom": {"Bi": [[5.693, 9.367, 9.827], [10.905, 5.24, 0.405], [6.116, 1.002, 11.348], [8.275, 3.2, 1.865], [3.798, 7.076, 0.197], [2.09, 2.013, 10.769], [4.176, 3.349, 1.55], [7.236, 5.924, 10.49], [1.894, 6.422, 6.275], [2.968, 0.151, 1.756], [5.751, 0.18, 3.784], [9.337, 11.736, 4.063], [6.233, 5.941, 6.786], [0.567, 9.965, 3.973], [4.269, 0.753, 7.956], [10.227, 4.136, 7.755], [10.636, 8.017, 6.758], [6.804, 9.7, 1.406], [9.096, 9.68, 10.379], [0.166, 2.149, 2.483]], "O": [[4.548, 4.999, 7.801], [6.205, 2.721, 1.333], [7.063, 10.522, 11.05], [0.733, 5.714, 4.421], [2.053, 6.585, 8.535], [10.432, 10.329, 2.859], [1.736, 9.296, 9.633], [2.546, 9.317, 3.338], [8.872, 7.991, 2.772], [1.023, 6.943, 11.099], [0.193, 2.956, 7.517], [9.457, 3.004, 9.6], [7.625, 5.258, 3.118], [1.755, 11.611, 11.466], [10.415, 3.96, 5.329], [11.749, 8.269, 2.691], [9.762, 1.539, 2.752], [1.966, 2.116, 1.216], [5.181, 9.753, 3.493], [7.7, 10.309, 8.324], [10.197, 7.258, 0.507], [4.024, 1.616, 0.028], [6.066, 11.028, 6.016], [8.542, 1.776, 0.15], [6.298, 8.278, 7.016], [3.613, 7.843, 5.445], [1.927, 1.427, 6.365], [4.931, 11.58, 9.722], [5.017, 6.166, 10.155], [7.305, 4.074, 6.13], [5.953, 3.707, 10.205], [9.854, 6.748, 5.051], [7.433, 1.487, 4.83], [2.121, 0.525, 8.739], [9.523, 0.071, 10.198], [7.62, 11.077, 3.079], [11.395, 9.602, 11.704], [5.811, 6.138, 1.095], [11.569, 6.102, 7.261], [3.082, 4.373, 10.752], [8.615, 9.574, 5.684], [11.103, 8.04, 9.041], [10.438, 4.902, 2.632], [8.942, 4.599, 0.272], [3.99, 1.775, 2.957], [4.447, 2.371, 5.579], [0.794, 8.247, 5.926], [0.945, 0.15, 2.818], [3.209, 11.759, 4.442], [8.998, 9.783, 0.783], [2.388, 9.008, 0.639], [11.272, 5.18, 9.751], [5.898, 7.333, 4.062], [9.108, 2.114, 7.023], [7.461, 8.056, 10.329], [11.454, 11.7, 7.059], [3.888, 7.114, 2.513], [4.941, 4.63, 3.438], [11.599, 1.347, 9.52], [11.217, 2.313, 0.165], [7.584, 5.777, 8.357], [6.369, 1.733, 7.703], [3.82, 2.623, 8.957], [4.986, 8.789, 11.77], [5.641, 11.553, 1.369], [1.831, 2.877, 4.03]], "W": [[0.489, 6.706, 9.435], [0.615, 1.159, 7.856], [7.181, 9.797, 6.697], [2.955, 1.739, 4.868], [10.769, 5.376, 4.34], [6.02, 5.934, 2.909], [4.016, 8.402, 3.798], [7.464, 2.328, 6.432], [1.34, 9.833, 11.244], [9.939, 1.729, 10.74], [4.44, 4.334, 9.535], [10.142, 8.617, 1.791]]}}, "notes_on_the_results": {"why_null": "Values of youngs_modulus_gpa, bulk_modulus_gpa and shear_modulus_gpa that aren't known to be sound are left out."}, "run_times": ["r²SCAN response to a field in our DFT code, 6 runs (98 atoms): 35 to 42 s each on one H100.", "r²SCAN+rVV10 relaxation in our DFT code, 3 runs (98 atoms): 72 to 269 s each on 8 vCPUs (AMD EPYC, Intel Xeon).", "r²SCAN+rVV10 force constants in our DFT code, along moves proposed by the learned potential PET-MAD-S 1.6, 3 runs (98 atoms): 149 to 206 s each on 8 vCPUs (AMD EPYC)."]}